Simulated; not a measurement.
{"formula": "SmAuSb2", "space_group": "P4/nmm", "property": "phonon-limited electrical resistivity", "method": {"name": "Harmonic phonons and their coupling to the electrons by linear response in r²SCAN, without spin–orbit coupling, and then the Boltzmann equation, whose result our own script scales to the converged plasma energy", "program": "our DFT code", "known_error": "In our tests it gave 0.35 to 1.6 times the measured resistivities of 37 compounds, and typically 0.85 times, but no crystal in those tests has 4f moments."}, "notes": ["The mesh of phonons stands for a supercell 12 Å wide. The electrons' smearing of 0.4 eV, with which the phonons were calculated, can hide a weak charge-density wave. For the sums over the Fermi surface, the phonons and their coupling were interpolated onto a much denser mesh.", "The resistivity that is given without an axis is the inverse of the conductivity's mean over directions, the mean free path is a mean too, and the plasma energy a root mean square.", "In our tests on 20 superconductors, λ in r²SCAN was typically 1.5 times the value inferred from experiment.", "The remaining notes are on the crystal's structure and ground state.", "Sm is calculated as trivalent, with its 4f electrons held in the core, so their moment and levels are left out. Its PAW file is pslibrary's, regenerated with an added f projector that was set by agreement with VASP.", "The ground state's values with spin–orbit coupling are our DFT code's without it, plus the changes that VASP finds in r²SCAN, since our DFT code can't add it with our PAW files that hold 4f electrons in the core."], "caution": "Some of these results are doubtful; see the notes after them.", "values": {"resistivity_300K_microohm_cm": 28, "resistivity_by_axis_300K_microohm_cm": {"a": 20, "c": 92}, "resistivity_rise_300K_percent_per_K": 0.35, "resistivity_77K_microohm_cm": 5.6, "resistivity_of_8nm_wire_along_best_of_three_axes_300K_microohm_cm": 44, "current_weighted_mean_free_path_300K_nm": 7.6, "drude_lifetime_300K_fs": 7.3, "electronic_thermal_conductivity_by_wiedemann_franz_300K_W_per_m_K": 26, "plasma_energy_eV": 4.9, "plasma_energy_by_axis_eV": {"a": 5.7, "c": 2.5}, "root_mean_square_fermi_speed_1e6_m_per_s": 0.79, "states_of_both_spins_at_fermi_level_per_eV_per_atom": 0.37, "electron_phonon_coupling_lambda": 0.5, "transport_electron_phonon_coupling": 0.6, "phonon_energy_below_which_half_of_the_transport_coupling_lies_meV": 12, "phonon_energy_below_which_half_of_the_resistivity_at_77K_lies_meV": 11}, "structure": {"origin_choice": 2, "cell": {"a": 4.365, "c": 10.275}, "sites": [["Sm", "2c", 0.25, 0.25, 0.2568], ["Au", "2a", 0.75, 0.25, 0], ["Sb", "2b", 0.75, 0.25, 0.5], ["Sb", "2c", 0.25, 0.25, 0.8219]], "relaxed_in": "r²SCAN+rVV10", "starting_structure": "a calculated one from the Materials Project"}, "ground_state": {"method": "r²SCAN+rVV10", "program": "our DFT code", "energy_above_hull_meV_per_atom": 41, "magnetic_order_without_4f_moments": "none"}, "notes_on_the_results": {"notes": ["The values aren't for the structure given, but for the one to which it relaxes again in r²SCAN without dispersion forces, where its volume is 1.7% larger.", "The density of states is averaged over much less than 0.1 eV, and a mean over that range differs from it.", "In μΩ cm, the resistivity is 1207 times the transport coupling, λ_tr, over the square of the plasma energy in eV, times 0.98 for how fully 300 K excites the phonons, and times 0.93 for the rest: the current favours the states that scatter least, and the bands change within kT of the Fermi level. The rise with temperature and the value at 77 K are by Ziman's formula, which at 77 K lay 10 to 80% above the full Boltzmann equation in our tests.", "The wire is a square one along a, the best of three directions at right angles, whose walls scatter every electron diffusely. Wires in other directions may differ: in our two tests on cubic metals, they gave up to 7% more in NiAl, and about twice as much in ReO₃.", "The mean free path isn't scaled to the converged plasma energy, and its convergence with the mesh for the Fermi surface wasn't checked. With an eighth of the points on the mesh for the Fermi surface, the resistivity comes out within 1%, and the wire's differs by under 1%. The full mesh's density of states is within 3% of the converged one. The phonons' own mesh wasn't refined. At q = (0, 0, 0.5), q = (0.5, 0, 0.5) and q = (0.5, 0.5, 0.5) in the reciprocal axes of the cell that is given, where a distortion would double the primitive cell, the phonons are merely interpolated, so an instability there could be missed.", "The Fermi level lies on a narrow peak, where the density of states is 29% above its mean over about 0.2 eV either way. The smeared phonons don't feel that peak, and scattering would wash it out, so λ may be too high. The 4f moments of Sm, which would scatter the carriers too, are left out. Spin–orbit coupling is left out, which may matter with Au.", "The remaining notes are on the crystal's structure and ground state.", "Only estimates put some other structures of this formula higher, so one may still be lower. They rest on stored DFT results in VASP's r²SCAN, shifted by a fit to the scale of our DFT code's r²SCAN+rVV10. Only the shift depends on structures that a learned potential relaxed."]}, "run_times": {"this_property": ["Our DFT code, r²SCAN single point, 2 runs (8 atoms): 11 s (64 k-points) and 21 s (432 k-points) on 4 vCPUs (Intel Xeon).", "Our DFT code, r²SCAN relaxation (8 atoms, 196 k-points, 5 steps): 25 s on 4 vCPUs (Intel Xeon).", "Our DFT code, r²SCAN DFPT electron–phonon coupling with its ground state, Boltzmann resistivity and Eliashberg equations (8 atoms, 216 k-points, 8-point q-mesh, 4,096-point fine k- and q-mesh): 26 min on 60 vCPUs (Intel Xeon).", "Together these used 26 vCPU-hours."]}}